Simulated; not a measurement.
{"material": "amorphous Sb₄₃Te₅₇", "nominal_atomic_percent": {"Sb": 43.0, "Te": 57.0}, "how_its_cells_were_made": "A learned potential (a NEP) cooled 6 melts of about 100 atoms (starting temperature 1200 K) at 2.1 to 6.3 K/ps, under 0.3 GPa, and another, PET-MAD, annealed them. VASP, in r²SCAN+rVV10 without spin, then relaxed each glass's atoms and volume at 0 K. The melts were cooled under a load, which was chosen to bring six trial glasses near their measured densities. So fast a quench leaves more disorder than a real glass has, and the composition may really crystallise or unmix.", "cell": "Number 3 of 6. One cell's values scatter about the glass's.", "atoms_in_the_cell": {"Sb": 42, "Te": 56}, "structure": {"method": "A learned potential's quench, last relaxed in r²SCAN+rVV10 by our DFT code.", "cubic_cell_side_angstrom": 15.162, "positions_angstrom": {"Sb": [[10.98, 15.04, 6.66], [11.28, 7.7, 6.76], [1.54, 14.26, 8.46], [11.9, 3.66, 1.04], [15.03, 12.65, 1.34], [7.3, 11.45, 10.86], [15.09, 6.21, 1.86], [9.11, 4.96, 12.43], [5.05, 10.57, 1.73], [13.12, 4.6, 8.01], [8.48, 9.64, 4.48], [3.11, 3.78, 14.99], [3.59, 8.15, 2.43], [6.94, 0.53, 10.69], [4.56, 11.28, 9.89], [7.84, 14.65, 3.51], [9.23, 3.31, 8.59], [2.02, 8.68, 5.7], [12.62, 0.37, 4.23], [10.41, 9.54, 10.32], [14.85, 7.66, 12.34], [8.21, 5.93, 2.86], [0.47, 12.53, 10.56], [5.67, 7.27, 14.23], [2.71, 15.14, 2.41], [11.84, 14.18, 10.83], [7.22, 12.99, 6.96], [2.46, 10.18, 13.5], [4.11, 2.34, 3.4], [4.4, 0.46, 5.7], [9.68, 11.6, 14.28], [1.49, 1.55, 10.02], [8.49, 0.15, 14.59], [1.29, 12.19, 3.82], [8.07, 3.32, 4.55], [5.08, 6.7, 5.51], [1.85, 4.9, 7.5], [4.5, 4.8, 11.22], [14.38, 9.46, 8.75], [12.11, 4.54, 12.22], [10.37, 7.61, 0.4], [14.98, 3.27, 3.99]], "Te": [[5.15, 7.6, 11.5], [3.73, 7.04, 8.1], [4.37, 13.81, 8.54], [5.58, 5.38, 2.38], [3.43, 2.62, 8.23], [7.79, 12.84, 1.02], [1.19, 10.96, 7.16], [12.48, 7.53, 10.6], [14.17, 7.55, 6.61], [9.09, 1.75, 12.0], [7.65, 8.89, 1.92], [2.85, 12.68, 11.99], [2.79, 7.24, 15.02], [11.12, 8.66, 4.11], [10.46, 3.95, 6.14], [13.99, 11.83, 5.14], [14.78, 10.02, 13.89], [6.12, 4.14, 6.45], [0.11, 0.31, 1.27], [14.6, 2.57, 6.77], [6.49, 1.71, 2.09], [12.11, 2.16, 13.77], [5.43, 13.22, 4.31], [12.37, 12.95, 3.05], [12.01, 11.43, 11.68], [1.46, 8.71, 10.38], [13.03, 5.33, 3.74], [0.15, 5.06, 9.78], [3.78, 1.22, 11.65], [6.53, 14.04, 12.95], [4.54, 9.87, 5.22], [1.55, 15.11, 4.99], [11.52, 10.25, 0.69], [9.67, 12.78, 5.43], [1.97, 4.68, 12.56], [10.53, 1.48, 2.72], [7.47, 0.89, 6.17], [6.98, 10.28, 8.22], [0.13, 3.73, 0.56], [5.67, 10.21, 14.14], [1.81, 5.38, 3.98], [5.82, 4.11, 13.58], [11.03, 14.06, 14.25], [11.8, 2.72, 9.78], [8.65, 13.61, 9.52], [11.2, 10.36, 7.73], [8.97, 7.85, 13.14], [2.57, 1.03, 14.13], [8.74, 5.82, 9.72], [2.73, 12.1, 0.47], [9.15, 4.32, 0.59], [12.99, 13.76, 8.21], [1.01, 9.37, 3.01], [12.76, 6.29, 14.72], [14.37, 14.58, 12.07], [7.8, 7.28, 5.94]]}}, "density": {"method": "The volume that VASP's r²SCAN+rVV10 gave after the learned potential's quench.", "known_error": "It was about 4% under the measured density in 32 chalcogenide glasses and films.", "g_per_cm3": 5.84}, "thermal_conductivity": {"method": "Calculated by the harmonic theory of Allen and Feldman, in r²SCAN+rVV10 without spin, by our plane-wave PAW DFT code. That relaxed the cell's atoms again at its volume, to 0.003 eV/Å, and found its force constants by perturbation theory, at 300 eV and Γ. They were interpolated to 4×4×4 wavevectors. The long-ranged forces of the Born charges are left out in this cell, where the filled and empty levels at that k-point, which may be a defect's, lie within 0.5 eV, and the levels there are smeared by 0.05 eV. A mode's diffusivity sums its couplings to the others by the heat flux, and we gave that sum's delta function a Gaussian's standard deviation of 0.26 meV, which is four spacings of the lower half of the modes. The modes have Bose–Einstein statistics, and the structure is frozen at every temperature. Anharmonicity, the long free paths of sound waves, any electrons' heat and a film's interfaces are left out.", "known_error": "It usually reads low, and it failed its check on changes. For about 35 chalcogenide glasses and films at room temperature, it gave a median of about 0.75 of the measured value, and 0.6 to 1.15 for eight in ten. Most bulk selenides read about 0.7, as did Ge₂Sb₂Te₅, the best-measured film, while one laboratory's films and two Te-rich glasses mostly read high. It followed the changes among bulk Ge–Ga–Se glasses, but among like tellurides it did worse than assuming none. Other temperatures are unchecked, and many such glasses soften or crystallise below 600 K.", "cautions": ["Some of these results are doubtful; see the notes after them."], "at_300_k_w_per_m_k": 0.16, "along_x_y_and_z_at_300_k_w_per_m_k": [0.16, 0.155, 0.165], "by_temperature_w_per_m_k": {"100 K": 0.15, "150 K": 0.156, "200 K": 0.158, "250 K": 0.159, "300 K": 0.16, "400 K": 0.161, "500 K": 0.161, "600 K": 0.161}, "notes_on_the_results": {"cautions": ["In this cell, some interpolated modes away from Γ are imaginary, and are left out.", "In this cell, halving or doubling the Gaussian changes the value at 300 K by 15%.", "In this cell, halving or doubling the Gaussian changes the value at 100 K by 16%."]}}, "notes_on_the_results": {"remarks": ["6 of the 6 melts showed Bragg peaks at first, and ended amorphous only when cooled again, faster."]}, "run_times": ["r²SCAN+rVV10 relaxation, perturbation theory and Allen–Feldman sums in our DFT code (98 atoms): 3,227 s on 16 vCPUs (AMD EPYC)."]}